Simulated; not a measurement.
{"formula": "LaSb", "space_group": "Fm-3m", "property": "relaxed structure and ground state", "method": {"name": "PBEsol", "program": "VASP 6.6.1", "in_general": "The crystal is relaxed with density functional theory in VASP, a plane-wave PAW code, using PBEsol, a GGA functional, with spin. DFT starts from a learned potential's guess (PET-MAD or PET-OMat) where that lies near the starting structure, and from the starting structure too where the guess goes far. A few collinear magnetic orders are tried wherever a moment survives, and the relaxation keeps the starting symmetry unless such an order lowers it. All this is at 0 K, for perfectly ordered crystals, without zero-point energy, spin–orbit coupling, a Hubbard U or long-range dispersion forces. VASP gives the energies, forces and stresses, and our own optimiser moves the atoms and the cell, with the stress corrected for the finite cutoff."}, "values": {"volume_Å3_per_atom": 33.57, "density_g_per_cm3": 6.45, "formation_energy_eV_per_atom": -1.251, "band_gap_eV": 0.0, "magnetic_order": "none"}, "structure": {"cell": {"a": 6.452}, "sites": [["La", "4a", 0, 0, 0], ["Sb", "4b", 0.5, 0.5, 0.5]], "relaxed_in": "PBEsol", "starting_structure": "a measured one from the Crystallography Open Database", "before_relaxation": {"space_group": "Fm-3m", "cell": {"a": 6.49}, "sites": [["La", "4a", 0, 0, 0], ["Sb", "4b", 0.5, 0.5, 0.5]]}}, "measured": ["Measured at an unlisted temperature: a = 6.490 Å (Abdusalyamova et al., Journal of the Less-Common Metals 166, 221, 1990; COD 1537613). The relaxed volume is 1.8% smaller."], "notes_on_the_results": {"notes": ["Relaxed LaSb: space group Fm-3m, 2 atoms in the primitive cell, 33.57 Å³ per atom, 6.45 g/cm³", "Neighbours: La has 6 Sb at 3.23 Å [octahedron]. Sb has 6 La at 3.23 Å [octahedron].", "Formation energy: −1.251 eV per atom, from double hcp La (space group P6_3/mmc) and rhombohedral Sb (space group R-3m).", "Magnetism: no moments. No lower state came from starting with parallel spins.", "Band gap (PBEsol): none, as the valence and conduction bands overlap, by at least 0.49 eV. The density of states at the Fermi level, averaged over about 0.1 eV, is 0.13 per eV per atom."]}, "run_times": {"this_calculation": ["VASP, PBEsol single point, 3 runs (2 atoms, light settings): from 8 s (9×9×9 k-mesh) to 18 s (9×9×9 k-mesh, spin-polarised) on 16 vCPUs, summing to 39 s.", "The learned potential PET-OMat, finite-difference Hessian to precondition DFT's relaxation, 2 runs (2 atoms): 8 s each on 4 vCPUs (Intel Xeon).", "VASP, PBEsol relaxation, 2 runs (2 atoms): 32 s (12×12×12 k-mesh, 3 steps) and 37 s (9×9×9 k-mesh, 4 steps) on 16 vCPUs (Intel Xeon).", "VASP, PBEsol single point with band energies (2 atoms, 9×9×9 k-mesh, bands at 268 k-points): 27 s on 16 vCPUs (AMD EPYC).", "Together these used 37 vCPU-minutes."]}}